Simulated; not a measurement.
{"formula": "Zn3MnSe4", "space_group": "I-42m", "property": "electronic permittivity and Born charges", "method": {"name": "HSE06 perturbation theory, with the ions held, on the structure from r²SCAN, in its magnetic order and averaged over that order's domains", "program": "dft", "known_error": "In our tests of HSE06 on 15 magnetic insulators, beside four in which it gave no value or didn't finish, the electronic permittivity was typically 6% from the measured one, and no crystal's mean error was much over 10%, except in two compounds of Eu, whose values were 20 and 51% too high."}, "notes": ["The indices and the reflectance, at normal incidence, hold well below the gap and above the vibrations, and the polarisability is by Clausius and Mossotti's relation. A single permittivity is a mean over directions, and the single index and the reflectance follow from the mean electronic permittivity. The principal indices are listed lowest first, and the birefringence is their spread.", "Tensors have x along a and y in the plane of a and b, and a Born tensor is that of the atom at its site's listed position, with a row for each direction of the field. An element's sites are numbered in the structure's order.", "The structure's stability wasn't tested in HSE06.", "The remaining notes are on the crystal's structure and ground state.", "r²SCAN can choose the wrong magnetic order, or give one to a crystal that really has none."], "caution": "Some of these results are doubtful; see the notes after them.", "values": {"electronic_permittivity": 5.85, "refractive_index": 2.42, "principal_refractive_indices": [2.419, 2.419, 2.42], "birefringence": 0.001, "reflectance_below_the_gap": 0.172, "electronic_polarisability_Å3_per_formula_unit": 27.6, "electronic_permittivity_tensor": [[5.85, 0, 0], [0, 5.85, 0], [0, 0, 5.86]], "born_charges_e": [{"site": "Zn1", "mean": 2.05, "tensor": [[2.01, 0, 0], [0, 2.01, 0], [0, 0, 2.14]]}, {"site": "Zn2", "mean": 2.08, "tensor": [[2.1, 0.04, 0], [-0.04, 2.1, 0], [0, 0, 2.03]]}, {"site": "Mn", "mean": 1.88}, {"site": "Se", "mean": -2.02, "tensor": [[-2.02, 0.04, -0.02], [0.04, -2.02, -0.02], [0, 0, -2.02]]}]}, "structure": {"cell": {"a": 5.72, "c": 11.429}, "sites": [["Zn", "2a", 0, 0, 0], ["Zn", "4d", 0, 0.5, 0.25], ["Mn", "2b", 0, 0, 0.5], ["Se", "8i", 0.2444, 0.2444, 0.1273]], "relaxed_in": "r²SCAN", "starting_structure": "a guess, made by putting other elements into another crystal's structure, and relaxing or resizing it with learned potentials"}, "ground_state": {"method": "r²SCAN", "program": "dft", "energy_above_hull_meV_per_atom": 12, "magnetic_order": "antiferromagnetic"}, "notes_on_the_results": {"notes": ["Those differ slightly, which adds to the error of any difference between the runs, and can by itself fail a check.", "The field's first k-mesh was too coarse, so HSE06's response is from a finer one.", "The remaining notes are on the crystal's structure and ground state.", "Without a U, the gap in r²SCAN of a compound with moments on an open d shell can be several times too narrow."]}, "run_times": {"this_property": ["HSE06 single point (16 atoms, 15 k-points, spin-polarised): 58 s on 16 vCPUs (Intel Xeon).", "HSE06 DFPT permittivity and Born charges with their ground state (16 atoms, 15 k-points, spin-polarised): 32 min on 32 vCPUs (Intel Xeon).", "PBEsol+U single point (16 atoms, 30 k-points, spin-polarised): 20 s on 4 vCPUs (AMD EPYC).", "PBEsol+U single point (16 atoms, 120 k-points, spin-polarised): 37 s on 16 vCPUs (Intel Xeon).", "PBEsol+U single point with band energies, 2 runs (16 atoms, 120 k-points, spin-polarised): 37 s (bands at 11 k-points) and 39 s (bands at 67 k-points) on 16 vCPUs (Intel Xeon).", "PBEsol+U DFPT permittivity and Born charges with their ground state (16 atoms, 15 k-points, spin-polarised): 3.4 min on 16 vCPUs (Intel Xeon).", "PBEsol+U DFPT permittivity and Born charges with their ground state (16 atoms, 64 k-points, 256-point k-mesh for the density and further k-points of its own for the field's response, spin-polarised): 2.5 min on 32 vCPUs (Intel Xeon).", "HSE06 DFPT permittivity and Born charges with their ground state (16 atoms, 64 k-points, further k-points of its own for the field's response, spin-polarised): 36 min on 32 vCPUs (Intel Xeon).", "Together these used 39 vCPU-hours."]}}